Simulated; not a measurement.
{"formula": "BiS2", "space_group": "C2/m", "property": "quasiparticle band gap", "method": {"name": "G₀W₀ from r²SCAN, without phonons or spin–orbit coupling, but for the values that name the coupling", "program": "dft", "known_error": "In our tests on nine simple compounds of Tl, Pb or Bi, G₀W₀ from r²SCAN was 0.3 eV too wide on average with spin–orbit coupling."}, "notes": ["For the gap with spin–orbit coupling, each band edge is moved as the coupling moves it in r²SCAN.", "The DFT code gives the quasiparticle levels, and our own scripts extrapolate them in plane waves and k-points and interpolate them onto a denser mesh of k-points.", "Coordinates of k are in the reciprocal axes of the conventional cell.", "The remaining notes are on the crystal's structure and ground state.", "A crystal with this formula and space group has been made, but this one began from another, predicted structure, and needn't have the same arrangement of atoms."], "caution": "The crystal's structure or ground state is in some doubt; see the notes after the results.", "values": {"band_gap_eV": 1.88, "gap_type": "indirect", "valence_top_at": "near k = (1.02, 0.19, −0.32)", "conduction_bottom_at": "zone-boundary point k = (1, 0, 0)", "least_direct_gap_eV": 2.18, "least_direct_gap_at": "near k = (1, 0.36, −0.5)", "numerical_error_eV": 0.06, "quasiparticle_weight_at_valence_top": 0.74, "quasiparticle_weight_at_conduction_bottom": 0.79, "gap_between_the_same_states_in_r²SCAN_eV": 1.36, "gap_between_the_same_states_with_bare_exchange_eV": 6.7, "band_gap_with_spin_orbit_eV": 1.64, "least_direct_gap_with_spin_orbit_eV": 1.9}, "measured": ["Measured on BiS2 (monoclinic high-pressure phase, C2/m): band gap 1.1 eV (powder, UV-Vis-NIR spectroscopy)."], "structure": {"cell": {"a": 14.992, "b": 4.052, "c": 5.616, "beta": 110.62}, "sites": [["Bi", "4i", 0.1539, 0, 0.0991], ["S", "4i", 0.2122, 0, 0.7136], ["S", "4i", 0.4789, 0, 0.1613]], "relaxed_in": "r²SCAN+rVV10", "starting_structure": "a calculated one from the Alexandria database"}, "ground_state": {"method": "r²SCAN+rVV10", "program": "dft", "energy_above_hull_meV_per_atom": 48, "band_gap_eV": 1.33, "band_gap_with_spin_orbit_eV": 1.08, "magnetic_order": "none"}, "notes_on_the_results": {"notes": ["G₀W₀ starts from r²SCAN without rVV10, whose gap on this structure is 1.36 eV.", "On 100 k-points, with the screening and the empty bands cut off at 100 eV, G₀W₀'s gap is an unconverged 1.76 eV. Extrapolating the mesh, from 48 and 100 points, changes that by −0.01 eV. Extrapolating the basis, by runs with harder PAW files and cutoffs of up to 260 eV on a coarser mesh, and by a remainder that is fitted to higher cutoffs in small cells, changes it by +0.13 eV. An edge lies between the mesh's points, where the correction is interpolated. The numerical error is about ±0.06 eV, mostly from the basis.", "The remaining notes are on the crystal's structure and ground state.", "Another structure of this formula, one from the Materials Project in space group C2/m too but with its atoms arranged differently, lies 36 meV per atom below the crystal."]}, "run_times": {"this_property": ["G₀W₀@r²SCAN quasiparticle energies with their ground state, 4 runs (6 atoms): from 17 s (2×2×2 k-mesh, 390 bands, 100 eV screening cutoff) to 56 s (48 k-points, 390 bands, 100 eV screening cutoff) on 4 vCPUs (Intel Xeon), summing to 2.5 min.", "G₀W₀@r²SCAN quasiparticle energies with their ground state, 2 runs (6 atoms): 25 s (100 k-points, 390 bands, 100 eV screening cutoff) and 34 s (2×2×2 k-mesh, 1,555 bands, 260 eV screening cutoff) on 16 vCPUs (Intel Xeon).", "r²SCAN+rVV10 single point with band energies, 2 runs (6 atoms, 64 k-points): 6 s (bands at 36 k-points) and 6 s (bands at 4 k-points) on 4 vCPUs (Intel Xeon).", "r²SCAN single point, 2 runs (6 atoms): 5 s (64 k-points) and 6 s (243 k-points) on 4 vCPUs (AMD EPYC).", "r²SCAN single point with band energies, 4 runs (6 atoms, 64 k-points): from 5 s (bands at 41 k-points) to 8 s (bands at 67 k-points) on 4 vCPUs (AMD EPYC), summing to 26 s.", "r²SCAN+SOC single point with band energies (6 atoms, 64 k-points, with a search for the band edges over many further k-points): 8 s on 16 vCPUs (Intel Xeon).", "r²SCAN single point with band energies (6 atoms, 64 k-points, bands at 3 k-points): 7 s on 4 vCPUs (Intel Xeon).", "Together these used 32 vCPU-minutes."]}}